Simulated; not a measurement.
{"formula": "Cu2ZnGeTe4", "space_group": "I-4", "property": "point defect", "of": {"defect": "Gd on Cu's site", "site": ["Cu", "2c", 0, 0.5, 0.25]}, "method": {"name": "HSE06 supercell at one k-point, with the atoms held where r²SCAN+rVV10 left them after a search in PBEsol, and corrected for its size, with the 4f electrons of Gd held in the core, as many as Gd³⁺ has", "program": "VASP 6.6.1, with our DFT code for the band gap and the permittivities, our DFT code for the step to the valence-band top, and pydefect 0.10.1 for the correction", "known_error": "This sort of defect wasn't checked systematically, but donors' levels deeper than 0.1 eV were 0.3 eV from measured ones on average, and anion vacancies' 0.5 eV; any level at which the 4f shell of Gd gains or loses an electron is missing, and so is any charge that needs one; those tests had no host whose gap r²SCAN closes. Any check of this hybrid's levels against measurement, here or in the notes, used r²SCAN's step from the supercell's highest filled level to the valence-band top. None was repeated with the hybrid's own step, which is used here. That step is calculated in our DFT code, and is taken to be the same in VASP."}, "notes": ["Charges from +2 to 0 were calculated, in a supercell of 48 atoms whose images lie 11.2 Å apart. There, at one mean-value k-point, away from Γ, VASP relaxed eleven defect structures with PBEsol, and then, with r²SCAN+rVV10, the best at each charge that the defect held. A relaxation stops, often at its first step in the second functional, once it is predicted to gain under 4 meV more in the first or 8 meV in the second, and that gain is counted. One that runs out of steps may have up to 50 meV left. The size correction (after Kumagai and Oba) uses a static permittivity of 14.5 to 14.8 by axis, from our DFT code's perturbation theory with r²SCAN. That functional gives this crystal a direct gap of only 0.22 eV, so the permittivity is a rough one, from a coarse k-mesh that avoids the points of high symmetry. Of two sites it is on the one that is lowest at a charge of +2, by 0.18 eV in PBEsol. Its other charges were started only there, and on another site its levels may differ.", "The remaining notes are on the crystal's structure and ground state.", "r²SCAN+rVV10 puts Cu's and Ag's filled d levels too high, so such a compound's gap is typically 0.6 to 1.1 eV too narrow, and can close."], "caution": "Some of these results are doubtful; see the notes after them.", "structure": {"cell": {"a": 5.991, "c": 11.923}, "sites": [["Cu", "2a", 0, 0, 0], ["Cu", "2c", 0, 0.5, 0.25], ["Zn", "2b", 0, 0, 0.5], ["Ge", "2d", 0, 0.5, 0.75], ["Te", "8g", 0.239, 0.2491, 0.1236]], "relaxed_in": "r²SCAN+rVV10", "starting_structure": "a calculated one from the Materials Project"}, "values": {"host_band_gap_eV": 0.55, "stable_charges": [2, 0], "further_charges_may_be_stable": true, "transition_levels": [{"charges": "+2/0", "above_valence_band_eV": 0.15, "below_conduction_band_eV": 0.39}]}, "ground_state": {"method": "r²SCAN+rVV10", "program": "our DFT code", "energy_above_hull_meV_per_atom": 11, "magnetic_order": "none"}, "notes_on_the_results": {"notes": ["VASP then ran HSE06 on two of the defect's structures and on the perfect cell, with the atoms held. Those are the states that were stable in r²SCAN or might become so, and the hybrid hasn't tested any other charge. The valence-band top is the perfect cell's highest level, moved by HSE06's own step from its k-point to the true top, and the gap of 0.5 eV is HSE06's by our DFT code. Spin–orbit coupling is left out, and may narrow that gap by up to a few tenths of an eV. The step from the perfect cell's highest filled level to the valence-band top is 0.21 eV, by two HSE06 runs in our DFT code on r²SCAN+rVV10's structures: the perfect supercell at its one k-point, and the crystal's own cell on a k-mesh. Having only one k-point shifts that level, usually downwards through the exact exchange, and counting the step from it cancels that error.", "As the Fermi level rises through the gap, the defect's charge goes from +2 to 0. (+2/0) lies 0.15 eV above the valence-band top and 0.39 eV below the conduction-band bottom. It takes more than one electron at once (negative U), and there the charge +1 lies at most 0.15 eV higher (as 0 with a free hole). No negative state was found to be stable in the gap.", "Counting from the valence-band top, the study from r²SCAN+rVV10's energies, in the same gap, has (+2/0) at 0.12 eV. That study's figures are by VASP, with Gd's 4f electrons in the core.", "At a charge of +2, it has 4 Te at 2.90 to 2.95 Å, where Cu had 4 Te at 2.57 Å. At a charge of 0, it has 1 Ge at 2.73 Å, 1 Cu at 2.93 Å, 6 Te at 2.98 to 3.29 Å and 1 Zn at 3.09 Å, where Cu had 4 Te at 2.57 Å, and lies 2.3 Å off the site, and one Te atom has moved 0.7 Å off its site.", "The 4f electrons of Gd are held in the core, so any band edge, level or trapping that they would bring is left out. No run was made at a negative charge, since the search stops where PBEsol shows no level of the defect's own for more electrons, so such a state isn't ruled out. That near the valence-band top, and at so high a charge, (+2/0) may not lie in the gap at all, given the error of the correction for the cell's size.", "At a charge of 0 it has moved so far that it is really an interstitial beside a vacancy. Only the nearest neighbours are listed, so longer bonds may be left out."]}, "run_times": {"this_property": ["Our DFT code, r²SCAN single point, 2 runs (8 atoms): 10 s (4×4×4 k-mesh) and 24 s (432 k-points) on 4 vCPUs (AMD EPYC).", "Our DFT code, r²SCAN single point with band energies (8 atoms, 200 k-points, bands at 162 k-points): 18 s on 16 vCPUs (AMD EPYC).", "Our DFT code, r²SCAN single point with band energies, 3 runs (8 atoms): from 11 s (5×5×5 k-mesh, bands at 4 k-points) to 15 s (200 k-points, bands at 3 k-points) on 4 vCPUs (AMD EPYC), summing to 41 s.", "Our DFT code, HSE06 single point with band energies, 2 runs (8 atoms, 75 k-points, bands at 3 k-points): 68 to 72 s each on 16 vCPUs (AMD EPYC).", "Our DFT code, HSE06 single point (8 atoms, 75 k-points): 43 s on 16 vCPUs (AMD EPYC).", "Our DFT code, r²SCAN DFPT permittivity and Born charges with their ground state (8 atoms, 4×4×4 k-mesh): 3.2 min on 16 vCPUs (AMD EPYC).", "Our DFT code, r²SCAN DFPT Γ-point phonons with their ground state (8 atoms, 4×4×4 k-mesh): 11 min on 16 vCPUs (AMD EPYC).", "pydefect, finite-size charge corrections, 8 runs: 2 to 3 s each on 4 vCPUs (AMD EPYC), summing to 17 s.", "Our DFT code, HSE06 single point of the perfect supercell for the step to the valence-band top (48 atoms, 1 k-point): 14 s on 16 vCPUs (Intel Xeon).", "Our DFT code, HSE06 single point with band edges for the step to the valence-band top (8 atoms, 125 k-points): 24 s on 16 vCPUs (Intel Xeon).", "Its runs, timed or not, include those on the perfect crystal, and the semilocal search for the defect's structures."]}}